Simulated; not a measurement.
{"formula": "CrIrPt", "space_group": "I4mm", "property": "relaxed structure and formation energy", "method": {"name": "r²SCAN", "program": "dft", "known_error": "On magnetic metals in our tests, it missed measured formation enthalpies by 0.08 eV per atom and volumes by 2% on average. Its competing phases and elements may have used any of our builds. Put on one zero, their energies agreed within 0.13 meV per atom in nine of ten, but about one magnetic run in fifty ended in another state."}, "notes": ["A learned potential took the relaxation's first steps, and DFT finished it. No distortion of lower symmetry was looked for, except any that an order of spins or orbitals brings, so the crystal may be unstable against one.", "The values with spin–orbit coupling rest on a further run, with no atom moved and the spins started along c. All the others leave it out.", "The hull is built from a list of measured and predicted phases of these elements, in the same method. Most of those were relaxed by a learned potential and then loosely by DFT, which in a few left the potential's cell as it was.", "In our tests the cohesive energies of 22 transition metals missed by 0.4 eV per atom on average, and a compound carries its elements' errors in proportion.", "The states at the Fermi level are averaged over about 0.1 eV.", "The formation energy is relative to antiferromagnetic bcc Cr, fcc Ir and fcc Pt.", "Our list of phases has no other structure of this formula, so none was compared.", "r²SCAN puts the magnetic metals Cr, Fe and Co too low in energy beside many of their compounds, so one that has been made can seem unstable, most of all where that element is among its competing phases. In our tests, the formation energies of CoSb, Co₂P, Zr₂Co, HfCo₂, FeGe, FeSi and Cr₃Si lay about 0.1 to 0.2 eV per atom above measured ones, but those of Pt's alloys with Cr or Fe (CrPt₃, FePt, FePt₃ and Fe₃Pt) lay about as far below.", "r²SCAN can give a metal moments that are too large, or that the real one lacks, and can choose the wrong order."], "structure": {"cell": {"a": 2.714, "c": 11.458}, "sites": [["Cr", "2a", 0, 0, 0], ["Ir", "2a", 0, 0, 0.3461], ["Pt", "2a", 0, 0, 0.6644]], "relaxed_in": "r²SCAN", "before_relaxation": {"source": "a calculated one from the Alexandria database", "space_group": "I4mm", "cell": {"a": 2.703, "c": 11.468}, "sites": [["Cr", "2a", 0, 0, 0], ["Ir", "2a", 0, 0, 0.3523], ["Pt", "2a", 0, 0, 0.6633]]}}, "values": {"formation_energy_eV_per_atom": -0.278, "energy_above_hull_meV_per_atom": 77, "cohesive_energy_eV_per_atom": 5.71, "band_gap_eV": 0.0, "states_at_fermi_level_per_eV_per_atom": 0.53, "unenhanced_sommerfeld_coefficient_mJ_per_K2_per_mol_of_atoms": 1.25, "density_g_per_cm3": 17.29, "volume_Å3_per_atom": 14.06, "magnetic_order": "antiferromagnetic", "kind_of_order_is_decided_in_this_method": true, "net_moment_μB_per_formula_unit": 0.0, "formation_energy_with_spin_orbit_eV_per_atom": -0.269, "band_gap_with_spin_orbit_eV": 0.0, "states_at_fermi_level_with_spin_orbit_per_eV_per_atom": 0.56, "dimensions_of_bonding": 3, "is_polar": true, "nearest_neighbours_Å": {"Cr–Ir": 2.61, "Cr–Pt": 2.69}, "neighbours": {"Cr": "4 Ir at 2.61 Å, 4 Pt at 2.69 Å and 4 Cr at 2.71 Å [cuboctahedron]", "Ir": "4 Cr at 2.61 Å, 4 Ir at 2.71 Å and 4 Pt at 2.83 Å [cuboctahedron]", "Pt": "4 Cr at 2.69 Å, 4 Pt at 2.71 Å and 4 Ir at 2.83 Å [cuboctahedron]"}, "lowest_mixture_of_other_formulas": [{"formula": "CrIr3", "space_group": "Pm-3m", "share_of_atoms": 0.444, "formation_energy_eV_per_atom": -0.249, "structure_is_from": "the Materials Project"}, {"formula": "CrPt2", "space_group": "I4/mmm", "share_of_atoms": 0.333, "formation_energy_eV_per_atom": -0.413, "structure_is_from": "our own calculations"}, {"formula": "CrPt", "space_group": "P4/mmm", "share_of_atoms": 0.222, "formation_energy_eV_per_atom": -0.477, "structure_is_from": "the Materials Project"}], "energy_above_that_mixture_meV_per_atom": 77}, "run_times": {"relaxation_and_ground_state": ["The learned potential PET-OMat, first guess at the structure, which DFT may not use (3 atoms): 7 s on 4 vCPUs (Intel Xeon).", "r²SCAN single point, 9 runs: from 7 s (3 atoms, 1,125 k-points, light settings) to 35 s (6 atoms, 972 k-points, spin-polarised) on 4 vCPUs (Intel Xeon), summing to 3.2 min.", "r²SCAN single point, 2 runs (12 atoms, 288 k-points, spin-polarised, light settings): 10 to 25 s each on 16 vCPUs.", "r²SCAN relaxation (3 atoms, 1,125 k-points, spin-polarised, 6 steps): 50 s on 4 vCPUs (Intel Xeon).", "r²SCAN relaxation, 2 runs (spin-polarised, 6 steps): 17 s (6 atoms, 480 k-points) and 31 s (3 atoms, 4,608 k-points) on 16 vCPUs (Intel Xeon).", "r²SCAN single point (3 atoms, 1,125 k-points, spin-polarised, light settings): 24 s on 4 vCPUs (Intel Xeon).", "r²SCAN single point with band energies (6 atoms, 972 k-points, bands at 375 k-points, spin-polarised): 27 s on 16 vCPUs (Intel Xeon).", "r²SCAN single point with density of states (6 atoms, 256 k-points, 2,048-point k-mesh for the density of states, spin-polarised): 21 s on 16 vCPUs (Intel Xeon).", "r²SCAN+SOC single point with density of states (6 atoms, 256 k-points, 2,048-point k-mesh for the density of states): 35 s on 16 vCPUs (Intel Xeon).", "Together these used 62 vCPU-minutes."]}}